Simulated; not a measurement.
{"series": "Core levels of the compounds SiX4, as free molecules", "what_changes": "the ligands", "about": "These values are gathered from the members' own records, and the series may have further members that aren't given here. A pair of members is compared in the methods that have both. The methods disagree on it if two put it in opposite orders, each by more than any stated margin, and it's otherwise too close to tell if one is within that margin. Signs are counted likewise. A percentage is null where the mean size is within the margin. Agreement between methods doesn't show that they're right.", "quantities": [{"quantity": "Si 2p3/2 binding energy from the vacuum level, in eV", "methods_and_checks": ["Plane-wave PAW DFT in VASP 6.6.1, as the difference of total energies with and without a core hole, corrected on a surface for the hole's periodic images. Each functional takes the same structure, which r²SCAN+rVV10 in our DFT code relaxed, mostly from a learned potential's proposal. Each element's binding energies are tied to one measured line, so the functionals' agreement on their size shows little, and it's their changes between members that test them. The runs have a frozen core, and on our test molecules r²SCAN's 2p shifts of Al, Si, P and S were on average 6 to 7% larger than all-electron PySCF's, by up to 0.6 eV, and some metals' were off by as large a share or more. A small shift whose initial- and final-state parts nearly cancel can be off by a larger one. A member with unlike atoms of an element gives the sort that its note names. Unless the quantity names an element, that atom can be of another element from one member to the next, as the one that binds comes first. Outside metals each face has its own zero, its vacuum level, so a change of binding energy between faces includes that of their potentials, and spectra wouldn't show it as it stands. Members can differ in their site and coverage, and their own records have the known errors."], "members": [{"member": "SiH4", "note": "2p3/2 of Si bonded to 4 H", "r²SCAN": 107.1, "HSE06": 107.1, "RPBE": 107.1, "PBEsol": 107.1}, {"member": "SiF4", "note": "2p3/2 of Si bonded to 4 F", "r²SCAN": 111.87, "HSE06": 111.97, "RPBE": 111.54, "PBEsol": 111.59}, {"member": "SiCl4", "note": "2p3/2 of Si bonded to 4 Cl", "r²SCAN": 110.2, "HSE06": 110.28, "RPBE": 109.91, "PBEsol": 109.99}, {"member": "SiBr4", "note": "2p3/2 of Si bonded to 4 Br", "r²SCAN": 109.65, "HSE06": 109.74, "RPBE": 109.33, "PBEsol": 109.48}, {"member": "SiI4", "note": "2p3/2 of Si bonded to 4 I", "r²SCAN": 108.79, "HSE06": 108.9, "RPBE": 108.51, "PBEsol": 108.71}, {"member": "Si(NCO)4", "note": "2p3/2 of Si bonded to 4 N", "r²SCAN": 109.83, "HSE06": 109.89, "RPBE": 109.49, "PBEsol": 109.56}, {"member": "SiMe4", "note": "2p3/2 of Si bonded to 4 C", "r²SCAN": 105.7, "HSE06": 105.72, "RPBE": 105.65, "PBEsol": 105.74}, {"member": "Si(OMe)4", "note": "2p3/2 of Si bonded to 4 O", "r²SCAN": 107.75, "HSE06": 107.79, "RPBE": 107.56, "PBEsol": 107.6}, {"member": "Si(OEt)4", "note": "2p3/2 of Si bonded to 4 O", "r²SCAN": 107.5, "HSE06": 107.55, "RPBE": 107.31, "PBEsol": 107.36}, {"member": "Si(NMe2)4", "note": "2p3/2 of Si bonded to 4 N", "r²SCAN": 106.11, "HSE06": 106.15, "RPBE": 106.0, "PBEsol": 106.01}], "agreement": {"margin": 0.1, "all methods": {"on_each_member's_sign": {"agree": 10, "disagree": 0}, "on_each_pair's_order": {"agree": 44, "disagree": 0, "too_close_to_tell": 1}}, "HSE06 against r²SCAN": {"on_each_member's_sign": {"agree": 10, "disagree": 0}, "on_each_pair's_order": {"agree": 45, "disagree": 0}, "mean_difference": 0.059, "mean_absolute_difference_as_percent_of_the_mean_size": 0.1, "mean_absolute_difference_in_changes_between_members_as_percent_of_their_mean_size": 1.8}, "RPBE against r²SCAN": {"on_each_member's_sign": {"agree": 10, "disagree": 0}, "on_each_pair's_order": {"agree": 45, "disagree": 0}, "mean_difference": -0.21, "mean_absolute_difference_as_percent_of_the_mean_size": 0.2, "mean_absolute_difference_in_changes_between_members_as_percent_of_their_mean_size": 6.1}, "PBEsol against r²SCAN": {"on_each_member's_sign": {"agree": 10, "disagree": 0}, "on_each_pair's_order": {"agree": 44, "disagree": 0, "too_close_to_tell": 1}, "mean_difference": -0.136, "mean_absolute_difference_as_percent_of_the_mean_size": 0.1, "mean_absolute_difference_in_changes_between_members_as_percent_of_their_mean_size": 5.4}}}, {"quantity": "O 1s binding energy from the vacuum level, in eV", "methods_and_checks": ["Plane-wave PAW DFT in VASP 6.6.1, as the difference of total energies with and without a core hole, corrected on a surface for the hole's periodic images. Each functional takes the same structure, which r²SCAN+rVV10 in our DFT code relaxed, mostly from a learned potential's proposal. Each element's binding energies are tied to one measured line, so the functionals' agreement on their size shows little, and it's their changes between members that test them. The runs have a frozen core, and on our test molecules r²SCAN's 2p shifts of Al, Si, P and S were on average 6 to 7% larger than all-electron PySCF's, by up to 0.6 eV, and some metals' were off by as large a share or more. A small shift whose initial- and final-state parts nearly cancel can be off by a larger one. A member with unlike atoms of an element gives the sort that its note names. Unless the quantity names an element, that atom can be of another element from one member to the next, as the one that binds comes first. Outside metals each face has its own zero, its vacuum level, so a change of binding energy between faces includes that of their potentials, and spectra wouldn't show it as it stands. Members can differ in their site and coverage, and their own records have the known errors."], "members": [{"member": "Si(NCO)4", "note": "1s of O bonded to C", "r²SCAN": 540.17, "HSE06": 540.15, "RPBE": 539.94, "PBEsol": 540.13}, {"member": "Si(OMe)4", "note": "1s of O bonded to C and Si", "r²SCAN": 538.0, "HSE06": 537.98, "RPBE": 537.89, "PBEsol": 538.11}, {"member": "Si(OEt)4", "note": "1s of O bonded to C and Si", "r²SCAN": 537.56, "HSE06": 537.54, "RPBE": 537.43, "PBEsol": 537.66}], "agreement": {"margin": 0.1, "all methods": {"on_each_member's_sign": {"agree": 3, "disagree": 0}, "on_each_pair's_order": {"agree": 3, "disagree": 0}}, "HSE06 against r²SCAN": {"on_each_member's_sign": {"agree": 3, "disagree": 0}, "on_each_pair's_order": {"agree": 3, "disagree": 0}, "mean_difference": -0.02, "mean_absolute_difference_as_percent_of_the_mean_size": 0.0, "mean_absolute_difference_in_changes_between_members_as_percent_of_their_mean_size": 0.0}, "RPBE against r²SCAN": {"on_each_member's_sign": {"agree": 3, "disagree": 0}, "on_each_pair's_order": {"agree": 3, "disagree": 0}, "mean_difference": -0.157, "mean_absolute_difference_as_percent_of_the_mean_size": 0.0, "mean_absolute_difference_in_changes_between_members_as_percent_of_their_mean_size": 4.6}, "PBEsol against r²SCAN": {"on_each_member's_sign": {"agree": 3, "disagree": 0}, "on_each_pair's_order": {"agree": 3, "disagree": 0}, "mean_difference": 0.0567, "mean_absolute_difference_as_percent_of_the_mean_size": 0.0, "mean_absolute_difference_in_changes_between_members_as_percent_of_their_mean_size": 5.7}}}, {"quantity": "C 1s binding energy from the vacuum level, in eV", "methods_and_checks": ["Plane-wave PAW DFT in VASP 6.6.1, as the difference of total energies with and without a core hole, corrected on a surface for the hole's periodic images. Each functional takes the same structure, which r²SCAN+rVV10 in our DFT code relaxed, mostly from a learned potential's proposal. Each element's binding energies are tied to one measured line, so the functionals' agreement on their size shows little, and it's their changes between members that test them. The runs have a frozen core, and on our test molecules r²SCAN's 2p shifts of Al, Si, P and S were on average 6 to 7% larger than all-electron PySCF's, by up to 0.6 eV, and some metals' were off by as large a share or more. A small shift whose initial- and final-state parts nearly cancel can be off by a larger one. A member with unlike atoms of an element gives the sort that its note names. Unless the quantity names an element, that atom can be of another element from one member to the next, as the one that binds comes first. Outside metals each face has its own zero, its vacuum level, so a change of binding energy between faces includes that of their potentials, and spectra wouldn't show it as it stands. Members can differ in their site and coverage, and their own records have the known errors."], "members": [{"member": "Si(NCO)4", "note": "1s of C bonded to O and N", "r²SCAN": 295.65, "HSE06": 295.97, "RPBE": 295.14, "PBEsol": 295.38}, {"member": "SiMe4", "note": "1s of C bonded to 3 H and Si", "r²SCAN": 289.74, "HSE06": 289.75, "RPBE": 289.72, "PBEsol": 289.8}, {"member": "Si(OMe)4", "note": "1s of C bonded to 3 H and O", "r²SCAN": 292.24, "HSE06": 292.26, "RPBE": 292.13, "PBEsol": 292.19}, {"member": "Si(OEt)4", "note": "1s of C bonded to 3 H and C", "r²SCAN": 290.43, "HSE06": 290.44, "RPBE": 290.38, "PBEsol": 290.44}, {"member": "Si(NMe2)4", "note": "1s of C bonded to 3 H and N", "r²SCAN": 290.99, "HSE06": 291.0, "RPBE": 290.91, "PBEsol": 290.97}], "agreement": {"margin": 0.1, "all methods": {"on_each_member's_sign": {"agree": 5, "disagree": 0}, "on_each_pair's_order": {"agree": 10, "disagree": 0}}, "HSE06 against r²SCAN": {"on_each_member's_sign": {"agree": 5, "disagree": 0}, "on_each_pair's_order": {"agree": 10, "disagree": 0}, "mean_difference": 0.074, "mean_absolute_difference_as_percent_of_the_mean_size": 0.0, "mean_absolute_difference_in_changes_between_members_as_percent_of_their_mean_size": 4.6}, "RPBE against r²SCAN": {"on_each_member's_sign": {"agree": 5, "disagree": 0}, "on_each_pair's_order": {"agree": 10, "disagree": 0}, "mean_difference": -0.154, "mean_absolute_difference_as_percent_of_the_mean_size": 0.1, "mean_absolute_difference_in_changes_between_members_as_percent_of_their_mean_size": 7.6}, "PBEsol against r²SCAN": {"on_each_member's_sign": {"agree": 5, "disagree": 0}, "on_each_pair's_order": {"agree": 10, "disagree": 0}, "mean_difference": -0.054, "mean_absolute_difference_as_percent_of_the_mean_size": 0.0, "mean_absolute_difference_in_changes_between_members_as_percent_of_their_mean_size": 5.3}}}, {"quantity": "N 1s binding energy from the vacuum level, in eV", "methods_and_checks": ["Plane-wave PAW DFT in VASP 6.6.1, as the difference of total energies with and without a core hole, corrected on a surface for the hole's periodic images. Each functional takes the same structure, which r²SCAN+rVV10 in our DFT code relaxed, mostly from a learned potential's proposal. Each element's binding energies are tied to one measured line, so the functionals' agreement on their size shows little, and it's their changes between members that test them. The runs have a frozen core, and on our test molecules r²SCAN's 2p shifts of Al, Si, P and S were on average 6 to 7% larger than all-electron PySCF's, by up to 0.6 eV, and some metals' were off by as large a share or more. A small shift whose initial- and final-state parts nearly cancel can be off by a larger one. A member with unlike atoms of an element gives the sort that its note names. Unless the quantity names an element, that atom can be of another element from one member to the next, as the one that binds comes first. Outside metals each face has its own zero, its vacuum level, so a change of binding energy between faces includes that of their potentials, and spectra wouldn't show it as it stands. Members can differ in their site and coverage, and their own records have the known errors."], "members": [{"member": "Si(NCO)4", "note": "1s of N bonded to C and Si", "r²SCAN": 406.04, "HSE06": 406.07, "RPBE": 405.79, "PBEsol": 406.05}, {"member": "Si(NMe2)4", "note": "1s of N bonded to 2 C and Si", "r²SCAN": 403.56, "HSE06": 403.59, "RPBE": 403.51, "PBEsol": 403.72}], "agreement": {"margin": 0.1, "all methods": {"on_each_member's_sign": {"agree": 2, "disagree": 0}, "on_each_pair's_order": {"agree": 1, "disagree": 0}}, "HSE06 against r²SCAN": {"on_each_member's_sign": {"agree": 2, "disagree": 0}, "on_each_pair's_order": {"agree": 1, "disagree": 0}, "mean_difference": 0.03, "mean_absolute_difference_as_percent_of_the_mean_size": 0.0, "mean_absolute_difference_in_changes_between_members_as_percent_of_their_mean_size": 0.0}, "RPBE against r²SCAN": {"on_each_member's_sign": {"agree": 2, "disagree": 0}, "on_each_pair's_order": {"agree": 1, "disagree": 0}, "mean_difference": -0.15, "mean_absolute_difference_as_percent_of_the_mean_size": 0.0, "mean_absolute_difference_in_changes_between_members_as_percent_of_their_mean_size": 8.1}, "PBEsol against r²SCAN": {"on_each_member's_sign": {"agree": 2, "disagree": 0}, "on_each_pair's_order": {"agree": 1, "disagree": 0}, "mean_difference": 0.085, "mean_absolute_difference_as_percent_of_the_mean_size": 0.0, "mean_absolute_difference_in_changes_between_members_as_percent_of_their_mean_size": 6.0}}}]}